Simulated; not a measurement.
{"material": "amorphous SiO₂/largely crystalline HfO₂ with an oxide layer of 50% Hg and 50% La", "family": "dipole layers between amorphous silica and largely crystalline hafnia", "design": {"dopant": "La", "codopant": "Hg", "share": 50}, "added_cations_1e14_per_cm2": {"Hg": 3.63, "La": 3.63}, "method": "Learned potentials made this structure. NEP89 quenched the two films, and PET-MAD relaxed them, and then, with every mass set to 25 u, melted the middle of the stack at 5000 K, held it at 3200 K for 4.5 ps, cooled it to 1400 K in 9 ps and then to 100 K, and relaxed it. r²SCAN at 500 eV (PAW, Γ point, dipole correction) then relaxed it for up to 12 steps, towards 0.12 eV/Å. Atoms tagged 0 stayed where the potentials put them, and those tagged 2 moved as one body. The undoped stacks' and crystalline oxides' values were calculated beforehand in the DFT code, with the same PAW files. A threshold shift is the vacuum step of a blank, which is the same stack with a layer of HfO₂, less this stack's.", "check_against_measurements": "This method missed its check: for six elements, differences between mean shifts were 0.32 V off, where 0.25 was allowed and predicting no change gives 0.44. That supports a large change's direction, and not its size. The other quantities are unchecked. No measured shift was compared for Hg.", "limits": "There is no silicon channel, gate metal or fixed charge, and the layer was put at the interface by hand. The potentials have no explicit long-range electrostatics. PET-MAD's energies favour large dipoles more than r²SCAN's do, so it probably exaggerates differences between layers. The slab's free faces can set its gap. The melt's height is fixed by an assumed volume for each oxide, which the added thickness mostly repeats.", "note": "This is one small glass. Its step scatters from glass to glass by 0.6 to 1.2 V, depending on the layer, so only the mean of many is a prediction. A state's shares are as the DFT code divides it among the atoms, and another division would give other shares.", "zero_of_the_shifts": "The blank only adds HfO₂ to HfO₂, which should shift nothing, yet its vacuum step lies 0.26 ± 0.05 V from that of the stack with no layer, for an unknown cause. So the zero of these shifts is unsure by about that much, and those from the blank were mostly more negative than the measured ones.", "r2SCAN": {"vacuum_step_hafnia_less_silica_eV": -0.39, "slab_gap_eV": 3.174, "highest_filled_state_shares": {"O": 0.94, "Si": 0.0, "Hf": 0.03, "Hg": 0.01, "La": 0.02}, "lowest_empty_state_shares": {"O": 0.52, "Si": 0.04, "Hf": 0.05, "Hg": 0.38, "La": 0.02}, "threshold_shift_V": -1.199, "largest_force_left_eV_per_angstrom": 0.064, "dopants": {"Hg": {"effective_coordination_number": 2.0, "oxygen_bond_angstrom": 1.991, "share_of_its_oxygens_on_Si": 0.25, "share_of_its_oxygens_on_Hf": 0.5}, "La": {"effective_coordination_number": 5.49, "oxygen_bond_angstrom": 2.435, "share_of_its_oxygens_on_Si": 0.0, "share_of_its_oxygens_on_Hf": 0.9}}, "Si_O_Si_bridges": 47, "oxygens_on_one_Si": 2, "O_O_bonds": 0}, "structure_from_the_learned_potentials": {"cell_angstrom": [10.5, 10.5, 29.0], "elements": "O Si O O Si O O O O O O O Si Si O O Si Si O O Si O O O O O O Si Si O Si Si O Si Si Si O Si O O O Si Si O O O O O Si Si O O Si Si O O O O O O Si O O O O Si O O O O Si O O O O Hf O O Hf O O O O O O O Hf O O O O O O Hf O O O O Hf O O O Hf Hf O O Hf Hf O O O O O O O O Hf O Hf O Hf Hf O Hf O Hf O Hf O Hf Hf O Hf O O Hf O Hf Hf O O Hf O Hf Hg Hg Hg O La La O O O La O O O La O O Hg O", "tags": "111010100010011100000100100111111011000101011111000100100001010010110010122222112211112221212122112212111122211111121222122221212111212122211211111111111111111111", "positions_angstrom": [[2.137, 5.467, 9.805], [2.037, 8.198, 11.745], [10.273, 1.792, 10.845], [10.174, 3.996, 5.033], [6.027, 1.67, 11.552], [6.128, 1.006, 5.511], [5.66, 1.621, 9.976], [4.032, 7.667, 8.134], [0.287, 7.834, 7.349], [8.171, 8.088, 7.698], [5.441, 0.26, 12.178], [9.475, 1.37, 5.424], [5.433, 10.312, 6.405], [3.082, 4.224, 9.334], [9.753, 8.616, 9.691], [8.852, 10.144, 11.529], [9.619, 8.668, 8.099], [2.504, 10.096, 6.667], [2.319, 4.42, 5.411], [2.261, 8.677, 5.865], [0.765, 8.012, 5.804], [6.882, 7.103, 9.733], [1.303, 0.606, 6.294], [10.314, 9.224, 5.194], [10.396, 6.43, 10.882], [5.412, 8.695, 6.088], [7.575, 3.194, 5.335], [1.267, 5.632, 11.175], [4.773, 9.361, 11.664], [4.42, 4.347, 10.267], [6.872, 7.044, 11.341], [8.778, 1.099, 10.794], [10.159, 4.011, 9.581], [4.936, 7.294, 6.83], [5.103, 4.53, 11.76], [0.66, 3.107, 10.46], [6.409, 2.52, 7.637], [6.594, 1.3, 8.698], [6.242, 6.45, 7.277], [2.104, 2.904, 9.692], [8.523, 5.543, 8.257], [9.788, 7.928, 11.151], [10.264, 0.127, 6.078], [8.102, 1.081, 9.313], [0.987, 4.11, 11.73], [3.293, 9.052, 12.37], [6.432, 5.516, 11.702], [5.76, 8.093, 11.969], [9.132, 2.937, 5.741], [0.816, 5.0, 5.665], [6.099, 10.469, 7.888], [2.246, 8.176, 10.144], [6.217, 2.586, 6.012], [9.75, 4.507, 8.131], [2.067, 6.629, 12.206], [9.269, 3.171, 7.346], [0.504, 5.069, 7.263], [4.152, 6.164, 5.954], [0.719, 6.55, 5.101], [4.498, 9.426, 10.072], [3.755, 4.588, 6.184], [4.15, 5.063, 12.903], [2.544, 9.824, 8.259], [3.454, 4.271, 7.748], [0.494, 8.671, 12.067], [7.463, 6.754, 8.27], [5.429, 2.987, 12.235], [7.648, 1.852, 11.735], [3.888, 0.28, 6.264], [4.923, 3.544, 5.686], [3.358, 8.749, 9.127], [9.679, 10.195, 7.541], [8.045, 4.39, 16.241], [2.733, 2.377, 21.947], [0.008, 2.369, 22.142], [4.138, 7.618, 22.437], [2.766, 0.62, 23.898], [8.017, 0.621, 23.898], [9.108, 6.019, 16.238], [9.416, 7.311, 20.297], [0.001, 5.865, 22.146], [8.011, 4.12, 23.913], [4.11, 1.953, 17.991], [6.472, 7.251, 19.946], [2.826, 9.818, 17.553], [4.052, 4.084, 20.292], [9.384, 4.116, 22.437], [2.761, 4.117, 23.908], [0.327, 0.614, 23.957], [5.407, 6.22, 17.657], [2.725, 5.863, 21.95], [6.27, 9.605, 16.298], [7.975, 5.863, 21.952], [4.676, 5.963, 19.536], [7.984, 2.379, 21.952], [0.008, 9.364, 22.138], [8.754, 2.027, 18.022], [3.966, 7.69, 20.365], [1.475, 2.368, 23.53], [8.014, 7.616, 23.903], [6.747, 0.865, 19.657], [5.573, 7.623, 23.967], [6.605, 7.814, 17.238], [7.902, 0.346, 17.061], [1.433, 3.064, 19.151], [9.229, 4.193, 20.316], [4.137, 4.12, 22.437], [6.726, 2.371, 23.534], [5.254, 9.368, 22.145], [0.823, 1.592, 16.682], [9.438, 1.079, 20.304], [3.501, 0.591, 15.269], [10.183, 10.094, 17.905], [1.794, 0.574, 19.708], [10.494, 7.847, 16.458], [0.323, 7.617, 23.962], [3.189, 2.218, 19.714], [5.577, 0.62, 23.96], [9.389, 7.614, 22.434], [5.57, 4.12, 23.966], [6.269, 9.495, 20.019], [4.143, 0.622, 22.433], [2.762, 7.616, 23.904], [6.721, 5.869, 23.537], [5.258, 2.372, 22.144], [7.92, 2.445, 19.829], [5.251, 5.871, 22.151], [2.89, 9.33, 19.53], [2.732, 9.367, 21.949], [7.989, 5.877, 19.833], [9.981, 8.151, 18.439], [5.033, 9.234, 18.507], [1.474, 9.364, 23.529], [1.306, 8.112, 19.236], [7.984, 9.367, 21.95], [0.221, 1.38, 18.741], [0.32, 4.115, 23.963], [9.394, 0.616, 22.432], [6.724, 9.368, 23.531], [4.223, 0.404, 20.368], [7.756, 9.21, 18.432], [1.47, 5.864, 23.534], [6.756, 4.254, 19.309], [4.626, 0.248, 16.936], [3.43, 2.618, 15.298], [8.77, 10.35, 13.523], [3.883, 6.683, 14.064], [7.556, 7.177, 15.64], [1.285, 9.845, 15.866], [2.059, 6.182, 16.531], [0.193, 5.206, 15.177], [8.346, 7.551, 11.853], [8.263, 6.759, 18.013], [5.999, 3.889, 16.926], [2.89, 7.963, 15.289], [3.759, 4.499, 15.855], [0.038, 5.798, 17.958], [1.102, 5.353, 19.886], [9.02, 0.097, 15.445], [2.945, 5.854, 18.623], [0.342, 3.328, 15.861], [6.347, 1.56, 16.686]]}, "structure_after_r2SCAN": {"cell_angstrom": [10.5, 10.5, 29.0], "elements": "O Si O O Si O O O O O O O Si Si O O Si Si O O Si O O O O O O Si Si O Si Si O Si Si Si O Si O O O Si Si O O O O O Si Si O O Si Si O O O O O O Si O O O O Si O O O O Si O O O O Hf O O Hf O O O O O O O Hf O O O O O O Hf O O O O Hf O O O Hf Hf O O Hf Hf O O O O O O O O Hf O Hf O Hf Hf O Hf O Hf O Hf O Hf Hf O Hf O O Hf O Hf Hf O O Hf O Hf Hg Hg Hg O La La O O O La O O O La O O Hg O", "tags": "111010100010011100000100100111111011000101011111000100100001010010110010122222112211112221212122112212111122211111121222122221212111212122211211111111111111111111", "positions_angstrom": [[2.194, 5.45, 9.841], [2.036, 8.183, 11.745], [10.261, 1.782, 10.848], [10.174, 3.996, 5.033], [6.024, 1.645, 11.557], [6.128, 1.006, 5.511], [5.657, 1.602, 9.976], [4.032, 7.667, 8.134], [0.287, 7.834, 7.349], [8.171, 8.088, 7.698], [5.42, 0.244, 12.182], [9.475, 1.37, 5.424], [5.433, 10.312, 6.405], [3.097, 4.192, 9.334], [9.746, 8.622, 9.691], [8.878, 10.141, 11.616], [9.619, 8.668, 8.099], [2.504, 10.096, 6.667], [2.319, 4.42, 5.411], [2.261, 8.677, 5.865], [0.765, 8.012, 5.804], [6.874, 7.098, 9.725], [1.303, 0.606, 6.294], [10.314, 9.224, 5.194], [10.415, 6.421, 10.836], [5.412, 8.695, 6.088], [7.575, 3.194, 5.335], [1.276, 5.615, 11.179], [4.77, 9.334, 11.679], [4.491, 4.271, 10.172], [6.873, 7.022, 11.335], [8.77, 1.071, 10.843], [10.164, 4.001, 9.571], [4.936, 7.294, 6.83], [5.117, 4.489, 11.68], [0.65, 3.092, 10.464], [6.409, 2.52, 7.637], [6.594, 1.3, 8.698], [6.242, 6.45, 7.277], [2.1, 2.891, 9.693], [8.523, 5.543, 8.257], [9.796, 7.908, 11.138], [10.264, 0.127, 6.078], [8.091, 1.051, 9.346], [0.969, 4.102, 11.724], [3.291, 9.017, 12.384], [6.439, 5.488, 11.68], [5.773, 8.077, 11.955], [9.132, 2.937, 5.741], [0.816, 5.0, 5.665], [6.099, 10.469, 7.888], [2.252, 8.154, 10.145], [6.217, 2.586, 6.012], [9.75, 4.507, 8.131], [2.021, 6.628, 12.23], [9.269, 3.171, 7.346], [0.504, 5.069, 7.263], [4.152, 6.164, 5.954], [0.719, 6.55, 5.101], [4.491, 9.414, 10.084], [3.755, 4.588, 6.184], [4.036, 5.065, 12.664], [2.544, 9.824, 8.259], [3.454, 4.271, 7.748], [0.492, 8.656, 12.051], [7.463, 6.754, 8.27], [5.434, 2.976, 12.223], [7.636, 1.831, 11.754], [3.888, 0.28, 6.264], [4.923, 3.544, 5.686], [3.357, 8.746, 9.133], [9.679, 10.195, 7.541], [8.421, 3.806, 16.489], [2.988, 1.764, 22.234], [0.262, 1.756, 22.428], [4.392, 7.005, 22.724], [3.02, 0.007, 24.185], [8.272, 0.007, 24.185], [9.445, 5.472, 16.51], [9.707, 6.688, 20.572], [0.256, 5.252, 22.433], [8.266, 3.506, 24.2], [4.366, 1.347, 18.288], [6.759, 6.662, 20.222], [3.108, 9.227, 17.842], [4.322, 3.473, 20.581], [9.639, 3.502, 22.724], [3.016, 3.504, 24.194], [0.581, 0.001, 24.244], [5.69, 5.655, 17.929], [2.979, 5.25, 22.237], [6.573, 9.044, 16.574], [8.229, 5.25, 22.238], [4.97, 5.352, 19.82], [8.239, 1.766, 22.238], [0.262, 8.75, 22.425], [8.994, 1.437, 18.318], [4.257, 7.099, 20.64], [1.73, 1.755, 23.816], [8.269, 7.003, 24.189], [7.001, 0.259, 20.012], [5.827, 7.01, 24.254], [6.908, 7.243, 17.534], [8.193, -0.226, 17.281], [1.703, 2.483, 19.462], [9.488, 3.59, 20.599], [4.392, 3.506, 22.724], [6.981, 1.758, 23.821], [5.508, 8.755, 22.432], [1.07, 1.071, 16.991], [9.696, 0.49, 20.589], [3.764, 0.049, 15.58], [10.429, 9.551, 18.146], [2.05, -0.02, 19.977], [10.752, 7.309, 16.756], [0.577, 7.004, 24.249], [3.45, 1.624, 20.007], [5.832, 0.006, 24.246], [9.644, 7.001, 22.721], [5.825, 3.506, 24.253], [6.489, 8.892, 20.326], [4.398, 0.008, 22.72], [3.017, 7.003, 24.191], [6.976, 5.255, 23.824], [5.513, 1.759, 22.431], [8.159, 1.84, 20.118], [5.505, 5.258, 22.438], [3.142, 8.729, 19.813], [2.986, 8.754, 22.236], [8.265, 5.277, 20.119], [10.22, 7.611, 18.724], [5.336, 8.631, 18.758], [1.728, 8.751, 23.816], [1.558, 7.532, 19.507], [8.238, 8.754, 22.237], [0.478, 0.826, 19.045], [0.574, 3.502, 24.25], [9.649, 0.002, 22.719], [6.979, 8.755, 23.818], [4.484, -0.227, 20.65], [8.063, 8.639, 18.7], [1.725, 5.25, 23.82], [7.005, 3.685, 19.569], [4.906, -0.332, 17.231], [3.725, 2.069, 15.609], [8.945, 10.168, 13.645], [3.824, 6.396, 14.103], [7.863, 6.609, 15.94], [1.511, 9.336, 16.177], [2.404, 5.642, 16.823], [0.556, 4.687, 15.444], [8.356, 7.516, 11.83], [8.569, 6.161, 18.299], [6.366, 3.368, 17.142], [3.091, 7.512, 15.556], [4.062, 3.981, 16.005], [0.366, 5.198, 18.179], [1.357, 4.79, 20.166], [9.278, -0.363, 15.584], [3.242, 5.264, 18.912], [0.647, 2.814, 16.163], [6.628, 1.001, 16.985]]}, "run_times": ["melt and quench of 2 cells with the learned potential PET-MAD, 64 runs (162 atoms): 2,483 to 5,645 s each on 4 vCPUs (AMD EPYC, Intel Xeon).", "r²SCAN relaxation, 117 runs (162 atoms): 129 to 1,489 s each on 16 vCPUs (AMD EPYC, Intel Xeon).", "HSE06 single point, 3 runs (162 atoms): 426 to 849 s each on 16 vCPUs (AMD EPYC, Intel Xeon)."]}